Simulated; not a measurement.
{"formula": "VMn2Al5", "space_group": "I4/mmm", "property": "relaxed structure and formation energy", "method": {"name": "r²SCAN", "program": "dft", "known_error": "On magnetic metals in our tests, it missed measured formation enthalpies by 0.08 eV per atom and volumes by 2% on average. Its competing phases and elements may have used any of our builds. Put on one zero, their energies agreed within 0.13 meV per atom in nine of ten, but about one magnetic run in fifty ended in another state."}, "notes": ["A learned potential took the relaxation's first steps, and DFT finished it. No distortion of lower symmetry was looked for, except any that an order of spins or orbitals brings, so the crystal may be unstable against one.", "The hull is built from a list of measured and predicted phases of these elements, in the same method. Most of those were relaxed by a learned potential and then loosely by DFT, which in a few left the potential's cell as it was.", "In our tests the cohesive energies of 22 transition metals missed by 0.4 eV per atom on average, and a compound carries its elements' errors in proportion.", "The states at the Fermi level are averaged over about 0.1 eV.", "A label such as Al1 counts that element's sites, in the structure's order.", "The formation energy is relative to bcc V, antiferromagnetic δ-Mn (lower in r²SCAN than its usual form) and fcc Al.", "Our list of phases has no other structure of this formula, so none was compared.", "r²SCAN can give a metal moments that are too large, or that the real one lacks, and can choose the wrong order."], "structure": {"cell": {"a": 3.847, "c": 15.172}, "sites": [["V", "2a", 0, 0, 0], ["Mn", "4e", 0, 0, 0.2463], ["Al", "2b", 0, 0, 0.5], ["Al", "8g", 0, 0.5, 0.1326]], "relaxed_in": "r²SCAN", "before_relaxation": {"source": "a calculated one from the Alexandria database", "space_group": "I4/mmm", "cell": {"a": 3.852, "c": 15.105}, "sites": [["V", "2a", 0, 0, 0], ["Mn", "4e", 0, 0, 0.2464], ["Al", "2b", 0, 0, 0.5], ["Al", "8g", 0, 0.5, 0.135]]}}, "values": {"formation_energy_eV_per_atom": -0.3, "energy_above_hull_meV_per_atom": 31, "cohesive_energy_eV_per_atom": 3.94, "band_gap_eV": 0.0, "states_at_fermi_level_per_eV_per_atom": 0.39, "unenhanced_sommerfeld_coefficient_mJ_per_K2_per_mol_of_atoms": 0.92, "density_g_per_cm3": 4.37, "volume_Å3_per_atom": 14.03, "magnetic_order": "ferrimagnetic", "kind_of_order_is_decided_in_this_method": true, "net_moment_μB_per_formula_unit": 4.61, "dimensions_of_bonding": 3, "is_polar": false, "nearest_neighbours_Å": {"Mn–Al": 2.58, "V–Al": 2.72}, "neighbours": {"V": "12 Al (4 at 2.72 and 8 at 2.78 Å) [cuboctahedron]", "Mn": "8 Al (4 at 2.58 and 4 at 2.66 Å) and 4 Mn at 2.72 Å [cuboctahedron]", "Al1": "4 V at 2.72 Å and 8 Al at 2.78 Å [cuboctahedron]", "Al2": "4 Mn (2 at 2.58 and 2 at 2.66 Å), 6 Al (4 at 2.72 and 2 at 2.78 Å) and 2 V at 2.78 Å [cuboctahedron]"}, "shortest_distances_of_other_pairs_Å": {"V–Mn": 3.74, "V–V": 3.85}, "lowest_mixture_of_other_formulas": [{"formula": "MnAl", "space_group": "P4/mmm", "share_of_atoms": 0.5, "formation_energy_eV_per_atom": -0.324, "structure_is_from": "the Materials Project"}, {"formula": "VAl3", "space_group": "I4/mmm", "share_of_atoms": 0.5, "formation_energy_eV_per_atom": -0.336, "structure_is_from": "the Materials Project"}], "energy_above_that_mixture_meV_per_atom": 31}, "run_times": {"relaxation_and_ground_state": ["The learned potential PET-OMat, first guess at the structure, which DFT may not use (8 atoms): 8 s on 4 vCPUs (Intel Xeon).", "r²SCAN single point, 3 runs (8 atoms, spin-polarised): from 15 s (400 k-points, light settings) to 26 s (72 k-points) on 4 vCPUs (AMD EPYC), summing to 62 s.", "r²SCAN relaxation, 2 runs (spin-polarised, 7 steps): 9 s (8 atoms, 400 k-points) and 18 s (16 atoms, 200 k-points) on 16 vCPUs (AMD EPYC).", "r²SCAN single point, 9 runs: from 6 s (8 atoms, 400 k-points, light settings) to 19 s (8 atoms, 800 k-points, spin-polarised) on 4 vCPUs (AMD EPYC), summing to 1.8 min.", "r²SCAN single point, 10 runs (spin-polarised): from 7 s (16 atoms, 288 k-points, light settings) to 31 s (16 atoms, 200 k-points, light settings) on 16 vCPUs, summing to 2.9 min.", "r²SCAN single point with band energies (8 atoms, 784 k-points, bands at 172 k-points, spin-polarised): 11 s on 16 vCPUs (AMD EPYC).", "Together these used 67 vCPU-minutes."]}}